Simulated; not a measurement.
{"formula": "CaMg2Zn9", "space_group": "R-3m", "property": "orbital make-up of the electronic states", "method": {"name": "r²SCAN, with Löwdin's projections of the states", "program": "our DFT code", "known_error": "In our tests on 61 crystals, our DFT code and VASP agreed within 0.05 eV on a centre and 1 point on a share nine times in ten, but another choice of orbitals often changes a share by 10 to 60% of itself, and typically moves a centre by 0.1 eV, or by 0.3 for an early metal's d and 0.7 for a metal's p."}, "notes": ["Our DFT code projects the states on free atoms' orbitals, made orthogonal by Löwdin's method, and our own script averages over energy, so counts and shares are approximate.", "A shell's centre is the mean energy of the middle 80% of its filled states, over all its element's atoms, and its marks are the means around their 10% and 90% points. Its count includes its share of the bonds, so a formally empty shell has one too.", "In our tests against measurement (in arXiv:1505.05245 and arXiv:2007.11150), r²SCAN put the d states of Zn and Cd 1.6 to 3.2 eV too high.", "Energies are from the Fermi level, and states are counted down to −17 eV. A shell may have gaps between its marks, so its centre is a mean and needn't be a level. Weight in a distant band can pull a mark far out, and the centre too.", "Densities of states are of both spins, and are converged to about 5%, except beside narrow peaks and in dips. Those at the Fermi level are averaged over about 0.1 eV, so beside a steep edge they take in its tail.", "The empty d shell of Ca is projected on for the shares, and not for the counts.", "The d shell of Ca is wide enough to take in part of the neighbours' states, so its weight at the Fermi level can be too high."], "caution": "Some of these results are doubtful; see the notes after them.", "structure": {"cell": {"a": 5.225, "c": 25.062}, "sites": [["Ca", "3a", 0, 0, 0], ["Mg", "6c", 0, 0, 0.1422], ["Zn", "3b", 0, 0, 0.5], ["Zn", "6c", 0, 0, 0.3335], ["Zn", "18h", 0.1646, 0.8354, 0.2485]], "relaxed_in": "r²SCAN", "starting_structure": "a calculated one from the Alexandria database"}, "values": {"filled_shells": {"Zn 3d": {"electrons_per_atom": 10.0, "centre_eV": -7.92, "lower_mark_eV": -8.5, "upper_mark_eV": -7.4}}, "states_at_the_fermi_level_per_eV_per_atom": 0.27, "mean_states_per_eV_per_atom_in_ranges_from_the_fermi_level": {"−1.5 to 0 eV": 0.28, "−0.3 to 0 eV": 0.25, "0 to 0.3 eV": 0.31, "0 to 1.5 eV": 0.28}, "shares_at_the_fermi_level_percent": {"Ca 3d": 14, "Zn 3d": 2, "the rest": 84}, "states_at_the_fermi_level_per_eV_per_atom_of_its_element": {"Ca 3d": 0.46, "Zn 3d": 0.007}}, "ground_state": {"method": "r²SCAN", "program": "our DFT code", "energy_above_hull_meV_per_atom": 0, "magnetic_order": "none"}, "notes_on_the_results": {"notes": ["Within 1.5 eV of the Fermi level the density of states, per eV and atom and averaged over about 0.1 eV, is highest (0.43) at −1.45 eV. Within 1.5 eV of the Fermi level it is lowest (0.20) at +0.75 eV.", "The rest of the states lies in shells that aren't named, such as most elements' outer s, or in no orbital, as between the atoms. At the Fermi level it is so large that the named shells are a poor description. Most metals' empty p shells aren't projected on, so their neighbours' counts and shares take in part of that weight."]}, "run_times": {"this_property": ["Our DFT code, r²SCAN single point with density of states, 2 runs (12 atoms, 8×8×8 k-mesh, 15×15×15 k-mesh for the density of states): 30 to 32 s each on 16 vCPUs (AMD EPYC).", "Of these, the runs added for the analysis of the shells (methods run: r²SCAN) used 8.0 vCPU-minutes.", "Of these, the runs added for the analysis of the Fermi level (methods run: r²SCAN) used 8.5 vCPU-minutes.", "A calculation may also rest on runs that weren't added for it."]}}